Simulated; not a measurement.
{"formula": "NiO", "space_group": "Fm-3m", "property": "the optical frequencies, with the atoms that move in each", "method": {"name": "lattice dynamics at Γ, starting from the crystal as relaxed in HSE06", "program": "our DFT code", "run_in": "HSE06", "as_run": ["Our DFT code calculated the vibrations at Γ by perturbation theory in HSE06, for the relaxed crystal, in its magnetic order and averaged over that order's domains."], "in_general": "The harmonic frequencies at the zone centre of the primitive cell are calculated in the ground state's own method and magnetic order, for a metal or an insulator. They leave out the longitudinal shift, anharmonicity and the rest of the zone, so they can't show that a crystal is stable. Against 15 or more crystals' measurements, r²SCAN's and HSE06's highest frequency was typically 2 or 3% off, more if soft. Our DFT code gives the force constants, or VASP the forces on displaced atoms, from which our own scripts take them. The scripts impose the crystal's symmetry and the acoustic sum rule, and find the modes."}, "structure": {"cell": {"a": 4.175}, "sites": [["Ni", "4a", 0, 0, 0], ["O", "4b", 0.5, 0.5, 0.5]], "relaxed_in": "HSE06", "starting_structure": "a measured one from the Crystallography Open Database"}, "values": {"lowest_optical_vibration_at_Γ_in_cm⁻¹": 381, "highest_vibration_at_Γ_without_the_longitudinal_shift_in_cm⁻¹": 381}, "notes_on_the_results": {"notes": ["Our DFT code calculated the vibrations at Γ by perturbation theory in HSE06, for the relaxed crystal, in its magnetic order and averaged over that order's domains.", "Optical vibrations at Γ in cm⁻¹: 381 (×3). Its kinetic energy is 79% O and 21% Ni. In a polar crystal these are the transverse frequencies.", "Each element's frequency in cm⁻¹, if one of its atoms moved in every primitive cell, all in step, with the other atoms held, as a root mean square over sites and directions: Ni 177 and O 338. That leaves out the forces between an atom and its own copies, the nearest 3.0 Å away, so an atom that moved alone could be far faster. The root mean square of all the frequencies at Γ, with the three acoustic ones as zero, is 270 cm⁻¹."]}, "run_times": {"this_calculation": ["Our DFT code, HSE06 DFPT Γ-point phonons with their ground state (4 atoms, 500 k-points, spin-polarised): 3.5 min on 16 vCPUs (Intel Xeon)."]}}